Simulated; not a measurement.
{"fragment": "Ru(tmm)(CO)3", "formula": "RuC7H6O3", "abbreviations": {"tmm": "trimethylenemethane, C4H6"}, "face": "CsCl-type RuSi(110)", "about": "Part of a network of reactions for the thermal atomic layer deposition of RuSi on itself. The slab was cut from the crystal at rev-vdW-DF2's lattice (a = 2.931 Å), and is 6.3 Å thick, with its lowest 50% of atoms held and Ru and Si outermost. In rev-vdW-DF2 it had the lowest surface energy of 8 endings of 5 low-index faces that aren't polar, each in its smallest cell, at chemical potentials midway between those of the film's equilibria with its two neighbouring solids. In rev-vdW-DF2's tests of this slab with Cl, CO and an adatom, a finer k-mesh than the energies' moved an energy of adsorption by up to 0.03 eV (1.5%), a wider cell (where the site was the same) by 0.02 eV (1.1%), and more held layers by 0.04 eV (2.2%), where the percentages are of those energies' mean size. The film is taken to be this form of the crystal, though it may grow in another, or be amorphous.", "method": "Plane-wave PAW DFT. rev-vdW-DF2 made the structures and vibrations, from starts that learned potentials proposed, and r²SCAN+rVV10, optB88-vdW and RPBE are single points on those structures. optB88-vdW is close kin to rev-vdW-DF2, so their agreement shows little, and RPBE has no dispersion, so it binds large fragments too weakly. A star marks what is adsorbed. Each fragment is alone in its cell on a clean face, where a film that grows is crowded and rough. Energies are electronic, with no zero-point energy unless they say so. The slab is Ru56Si56, with its lowest 56 atoms held, in a cell of 1.70 nm² by 25 Å, with a dipole correction. Its k-mesh is 2×2 shifted for structures and 3×3 for energies, which are extrapolated from a Gaussian smearing of 0.2 eV. Each energy had a search for lower electronic states. rev-vdW-DF2's also tested for a magnet, and the other methods have spin only where it found one. Free molecules and solids were relaxed in rev-vdW-DF2 too, in cells and meshes of their own, and each method has one cutoff for them and the slab. Atoms count as bonded within 1.22 times the sum of their covalent radii plus 0.1 Å, and hollows of different stacking aren't told apart. Wavenumbers are with the slab held still, so by the reduced mass the stretch of a bond to one of its atoms is too low, by up to about half where that atom is much the lighter.", "search": "The learned potential PET-MAD relaxed 112 starts, which were made by bringing the free molecule down onto the face, so a form that lies behind a barrier isn't among them. It then tried 96 changes to the lowest. Another learned potential relaxed 144 more starts. DFT relaxed 4 of the proposed structures. Its metal stayed off the slab. ", "known_errors": ["Against 9 binding energies of H, O and small molecules on Ru, Rh and Ir, derived from measurements, the mean absolute error was 0.33 eV (29% of the mean size) in rev-vdW-DF2, 0.49 (43%) in r²SCAN+rVV10, 0.33 (29%) in optB88-vdW and 0.29 (25%) in RPBE. In rev-vdW-DF2, all of them were too strong. RPBE's error is mostly that of NH₃ and two alkanes, which it binds too weakly or not at all. In rev-vdW-DF2, 7 differences between them of over 0.2 eV (0.61 on average) were 25% off, and 100% had the right sign. So rev-vdW-DF2 missed our pass mark (0.2 eV and 25%, with differences under 50% off and 85% right in sign). Trends between faces are barely tested. No measured case had a halogen, a precursor or a large ligand, or was on Mo or a compound.", "In all 26 whole reactions that were checked against tabulated enthalpies (of metal halides, carbonyls and RuO₄), all four methods put the way from the gaseous precursor to the film too far uphill, by a mean 1.6 to 1.9 eV a molecule (47% to 57% of the mean size). Their spread doesn't show this error, and how it's shared among the steps is unknown.", "A random 75 early fragments were searched again, about three times as hard and from another seed. In rev-vdW-DF2 that found a state over 0.1 eV lower (3% of a mean formation energy) in 6 of them, by at most 0.8 eV. The larger ones among them had had about 50 to 65 starts on PET-MAD, where later ones have 112."], "adsorption_energy_eV": {"reaction": "Ru(tmm)(CO)3(g) → Ru(tmm)(CO)3*", "rev-vdW-DF2": -0.48, "r²SCAN+rVV10": -0.62, "optB88-vdW": -0.56, "RPBE": 0.45, "range": "1.07 eV, 203% of their mean size (0.14 eV without RPBE)", "signs": "differ, but only by RPBE's"}, "formation_energy_eV": {"reaction": "Ru(solid) + 7 CH4(g) + 3 H2O(g) → Ru(tmm)(CO)3* + 14 H2(g)", "rev-vdW-DF2": 9.8, "r²SCAN+rVV10": 10.92, "optB88-vdW": 9.38, "RPBE": 11.25, "range": "1.87 eV, 18% of their mean size (1.54 eV without RPBE)", "signs": "agree"}, "desorption": {"about": "Whole, by detailed balance with an ideal gas, assuming that every collision sticks with no barrier, on 15 sites a nm². It may react sooner. The adsorbate's atoms vibrate harmonically on a rigid slab, with imaginary modes and those under 50 cm⁻¹ raised to that, which understates the entropy of what is loosely bound.", "°C": [200, 300, 400], "rev-vdW-DF2_zero_point_change_on_adsorbing_eV": -0.0, "free_energy_of_adsorption_at_10_Pa_eV": {"rev-vdW-DF2": [0.79, 1.04, 1.29], "r²SCAN+rVV10": [0.64, 0.89, 1.14], "optB88-vdW": [0.7, 0.96, 1.2]}, "log10_rate_constant_per_s": {"rev-vdW-DF2": [12.1, 12.8, 13.3], "r²SCAN+rVV10": [10.6, 11.5, 12.2], "optB88-vdW": [11.2, 12.1, 12.7], "range": [1.5, 1.3, 1.1]}, "unbound_at_this_structure_or_too_weakly_bound_for_a_rate_in": ["RPBE"]}, "in_rev-vdW-DF2": {"bonded": "no bond to the slab", "bonds_to_the_slab_Å": "none, and the nearest contact is 2.86 Å", "own_bonds_Å": {"Ru1–C2": 2.31, "Ru1–C5": 2.09, "C2–C5": 1.44, "Ru1–C6": 2.25, "C5–C6": 1.44, "Ru1–C9": 2.26, "C5–C9": 1.44, "Ru1–C12": 1.92, "C12–O13": 1.15, "Ru1–C14": 1.91, "C14–O15": 1.15, "Ru1–C16": 1.93, "C16–O17": 1.15}, "bader_charge_e": 0.02, "bader_charges_e": {"Ru1": 0.85, "C2": -0.21, "C5": -0.09, "C6": -0.15, "C9": -0.17, "C12": 0.95, "O13": -1.1, "C14": 0.95, "O15": -1.1, "C16": 0.94, "O17": -1.1}, "work_function_eV": {"clean": 5.13, "with_it": 5.0}, "largest_move_of_a_slab_atom_Å": 0.08, "wavenumbers_cm-1": "16 18 23 35 40 45 73 75 82 101 108 112 288 332 366 413 417 419 449 451 455 458 468 527 532 544 745 748 798 806 810 865 891 931 939 1004 1007 1319 1327 1436 1443 1455 1995 1996 2060 3041 3044 3048 3130 3136 3147", "structure_Å": "Ru1 0.00 0.00 4.80; C2 -1.02 -0.26 2.75; H3 -1.51 -1.23 2.70; H4 -1.63 0.62 2.55; C5 0.41 -0.16 2.76; C6 1.11 -1.28 3.33; H7 0.69 -2.28 3.20; H8 2.20 -1.23 3.42; C9 0.96 1.13 3.09; H10 0.41 2.03 2.82; H11 2.04 1.24 3.20; C12 -0.88 -1.42 5.75; O13 -1.40 -2.30 6.28; C14 1.43 0.21 6.05; O15 2.32 0.32 6.78; C16 -1.08 1.44 5.50; O17 -1.72 2.31 5.88"}, "run_times": ["a search for a fragment's poses with the learned potential PET-MAD (129 atoms): 1,008 s on 16 vCPUs (AMD EPYC).", "relaxations with a learned potential, and not DFT (129 atoms): 41 s on one shared H100.", "rev-vdW-DF2 relaxation of a slab, 5 runs (112 to 129 atoms): 51 to 2,383 s each on 16 vCPUs (AMD EPYC, Intel Xeon).", "rev-vdW-DF2 single point on a slab, with a search for lower electronic states, 3 runs (112 to 129 atoms): 32 to 576 s each on 16 vCPUs (AMD EPYC, Intel Xeon).", "r²SCAN+rVV10 single point on a slab, with a search for lower electronic states, 2 runs (112 to 129 atoms): 232 to 252 s each on 16 vCPUs (AMD EPYC).", "optB88-vdW single point on a slab, with a search for lower electronic states, 2 runs (112 to 129 atoms): 64 to 87 s each on 16 vCPUs (AMD EPYC).", "RPBE single point on a slab, with a search for lower electronic states, 2 runs (112 to 129 atoms): 51 to 75 s each on 16 vCPUs (AMD EPYC).", "rev-vdW-DF2 force constants of an adsorbate by finite differences in the DFT code, 3 runs (129 atoms): 1,139 to 2,981 s each on 16 vCPUs (AMD EPYC, Intel Xeon)."]}